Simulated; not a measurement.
{"formula": "RbK2NpBr6", "space_group": "P2_1/c", "property": "electric field gradients and quadrupole couplings", "method": {"name": "r²SCAN+U (U = 1 eV on Np)", "program": "dft", "known_error": "In our tests on 74 crystals, none a known magnet or with a U, 83 quadrupole couplings lay typically 10% from the measured ones, but small ones can be far off, and in four salts with nearly degenerate d orbitals Fe's Mössbauer splittings were mostly 1.6 to 3 times too large."}, "notes": ["The gradients are for atoms at rest. Vzz is the tensor's principal value of largest size. A coupling is the size of eQVzz/h, for the isotope's tabulated quadrupole moment Q (Stone, IAEA, INDC(NDS)-0833, 2021). A site's number counts its element's sites in the structure's order.", "Spin–orbit coupling is left out, which can move the gradients at and beside Np. In our tests it moved some heavy elements' by next to nothing, and Bi's in Bi₂Se₃ by over half.", "The gradients are those of the magnetic state, whose order, uneven filling of the orbitals or slight distortion can give a site a gradient or an asymmetry that the structure's symmetry forbids. Where it makes a site's atoms differ, the largest is given. An NQR line leaves out the hyperfine field of that order, which would split it.", "The remaining notes are on the crystal's structure and ground state.", "The ground state's moments on neptunium are the spins alone, without the orbital moments that spin–orbit coupling brings. The real moments on neptunium, and their order, may be quite different, or they may vanish.", "r²SCAN+U can choose the wrong magnetic order, or give one to a crystal that really has none."], "caution": "Some of these results are doubtful; see the notes after them.", "structure": {"cell": {"a": 7.849, "b": 8.646, "c": 14.12, "beta": 125.98}, "sites": [["Rb", "2a", 0, 0, 0], ["K", "4e", 0.2761, 0.0855, 0.7411], ["Np", "2d", 0.5, 0, 0.5], ["Br", "4e", 0.119, 0.0752, 0.2701], ["Br", "4e", 0.2644, 0.6718, 0.0635], ["Br", "4e", 0.4317, 0.217, 0.0867]], "relaxed_in": "r²SCAN+U (U = 1 eV on Np)", "starting_structure": "a calculated one from the Alexandria database"}, "values": {"sites": {"Rb": {"Vzz_1e21_V_per_m2": -1.42, "asymmetry": 0.55, "isotope": "87Rb", "quadrupole_coupling_size_MHz": 4.58, "highest_NQR_line_MHz": 2.4}, "K": {"Vzz_1e21_V_per_m2": 1.09, "asymmetry": 0.85, "isotope": "39K", "quadrupole_coupling_size_MHz": 1.6, "highest_NQR_line_MHz": 0.888}, "Np": {"Vzz_1e21_V_per_m2": null}, "Br1": {"Vzz_1e21_V_per_m2": 6.56, "asymmetry": 0.72, "Vzz_axis": "towards a neighbouring Np", "isotope": "79Br", "quadrupole_coupling_size_MHz": 49.0, "highest_NQR_line_MHz": 26.5}, "Br2": {"Vzz_1e21_V_per_m2": 5.48, "asymmetry": 0.47, "Vzz_axis": "towards a neighbouring Np", "isotope": "79Br", "quadrupole_coupling_size_MHz": 40.9, "highest_NQR_line_MHz": 21.2}, "Br3": {"Vzz_1e21_V_per_m2": 7.87, "asymmetry": 0.55, "Vzz_axis": "towards a neighbouring Np", "isotope": "79Br", "quadrupole_coupling_size_MHz": 58.8, "highest_NQR_line_MHz": 30.9}}}, "ground_state": {"method": "r²SCAN+U", "program": "dft", "energy_above_hull_meV_per_atom": 31, "magnetic_order": "ferromagnetic", "kind_of_order_is_decided_in_this_method": false}, "notes_on_the_results": {"notes": ["In 10²¹ V/m², Vzz comes out as −8.24 (asymmetry 0.65) at Np. That isn't given as a value, since the f shell may be partly filled, and this calculation can't be relied on for which of its orbitals are filled.", "By Löwdin's projections, Br1's p orbital along the axis of Vzz holds 1.80 electrons, and the two across it 1.89 each on average; Br2's p orbital along the axis of Vzz holds 1.80 electrons, and the two across it 1.89 each on average; Br3's p orbital along the axis of Vzz holds 1.80 electrons, and the two across it 1.90 each on average. These counts move charge from anions to cations, so they compare only between sites with like neighbours, and to about 0.03 electron. In our tests an imbalance of under 0.2 electron followed the gradient poorly.", "Where the asymmetry is near 1, Vzz's sign and axis say little.", "The remaining notes are on the crystal's structure and ground state.", "The magnetic order is undecided, since the lowest states are too close to rank with confidence. The spins lie 7.8 Å or more apart and hardly couple, so they would be paramagnetic at all but the lowest temperatures.", "The electrons with a U may settle in several states, and this is the lowest that a search found in this cell."]}, "run_times": {"this_property": ["r²SCAN+U single point with electric field gradients (20 atoms, 60 k-points, spin-polarised): 43 s on 16 vCPUs (Intel Xeon).", "r²SCAN+U single point (20 atoms, 60 k-points, spin-polarised): 74 s on 16 vCPUs (Intel Xeon).", "Together these used 31 vCPU-minutes."]}}